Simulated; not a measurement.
{"formula": "Cs2U2O5F2", "space_group": "C2/m", "property": "Bader charges", "method": {"name": "r²SCAN+U (U = 1 eV on uranium), with Bader's analysis of the density", "program": "our DFT code", "known_error": "In our tests on over 100 crystals, our DFT code's and VASP's mean charges of an element differed by 0.01 e in the median, and by about 0.3 e at most, in perchlorates, where our DFT code's match a calculation with all the electrons."}, "notes": ["Sites are numbered by element in the order of the structure's list, and are given only where an element's atoms differ by 0.05 e or more.", "A Bader charge is not an oxidation state: in a salt it's usually smaller, and in an alloy it also counts how the atoms share the space.", "Our own script averages the atoms' charges, and gives any maximum of the density on a bond between two like atoms of a non-metal or metalloid to those atoms.", "The values leave out spin–orbit coupling.", "The remaining notes are on the crystal's structure and ground state.", "The ground state's moments on uranium are the spins alone, without the orbital moments that spin–orbit coupling brings. The real moments on uranium, and their order, may be quite different, or they may vanish.", "In our tests on UO₂, CeO₂ and CeF₃, the gap in r²SCAN+U was about 1 to 3 eV too narrow (against the measured gaps in Chen and Kaltsoyannis, J. Phys. Chem. C 126, 11426, 2022; Lukens et al., Chemical Science, 2023; and Itoh et al., Journal of Luminescence, 2009).", "With spin–orbit coupling a gap in r²SCAN+U is usually too narrow, so it needn't be nearer the real one than the gap without.", "r²SCAN+U can choose the wrong magnetic order, or give one to a crystal that really has none."], "structure": {"cell": {"a": 14.408, "b": 4.343, "c": 7.826, "beta": 112.85}, "sites": [["Cs", "4i", 0.3951, 0, 0.5835], ["U", "4i", 0.1502, 0, 0.0051], ["O", "2a", 0, 0, 0], ["O", "4i", 0.2026, 0, 0.2686], ["O", "4i", 0.3118, 0, 0.0068], ["F", "4i", 0.0823, 0, 0.7034]], "relaxed_in": "r²SCAN+U (U = 1 eV on uranium)", "starting_structure": "a calculated one, made by putting other elements into a structure from the Materials Project or the Crystallography Open Database and relaxing it with the learned potential PET-OMat"}, "values": {"mean_charges_e": {"Cs": 0.9, "U": 2.85, "O": -1.2, "F": -0.76}, "charges_of_unlike_sites_e": {"O1": -1.24, "O2": -1.12, "O3": -1.25}, "mean_basin_volumes_Å3": {"Cs": 35.5, "U": 16.4, "O": 17.4, "F": 17.0}}, "ground_state": {"method": "r²SCAN+U", "program": "our DFT code", "energy_above_hull_meV_per_atom": 37, "magnetic_order": "antiferromagnetic"}, "run_times": {"this_property": ["Our DFT code, r²SCAN+U single point with Bader charges (11 atoms, 200 k-points, spin-polarised): 1.9 min on 16 vCPUs (Intel Xeon)."]}}